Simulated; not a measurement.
{"reaction": "Y(OEt)3 → Y(OEt)2 + OEt", "what": "Loss of OEt from triethoxoyttrium as a radical, in the gas", "ligands": {"OEt": "ethoxo"}, "about": "Each species is calculated as one uncharged molecule in vacuum, in its lowest form found, whatever its form in a real solid, liquid or vapour. Molecules are chosen to fill series, and some have never been made.", "series": ["Loss of OEt from M(OEt)3 as a radical, in the gas", "Loss of X from YX3 as a radical, in the gas", "Loss of OEt from Y(OEt)Z2 as a radical, in the gas"], "method": {"program": "Our DFT code, in Gaussian basis sets, with all electrons and scalar relativity (X2C).", "structures": "Shapes, conformers and spins were searched with the learned potential OrbMol-v2. The lowest few of each spin were then relaxed in PBE0-D3(BJ), which also gave the harmonic vibrations. That used x2c-TZVPPall on C and H, and the energies' basis on other atoms.", "energies": "Single points on those structures, each with a search for lower electronic states, in x2c-TZVPPall (quadruple zeta from K on) with added diffuse functions, and with no counterpoise correction. Open shells are unrestricted, and so is a singlet where that lowers it. Each species has the spin that is lowest in ωB97M-V, which is the main method. ωB97M(2) is a double hybrid. Its second-order term can fail badly for a partly filled d shell, above all in the first row.", "CCSD(T)": "On restricted Hartree–Fock orbitals, in x2c-TZVPPall, plus MP2's change on going to x2c-QZVPPall with added diffuse functions. Hf to Hg instead have cc-pwCVTZ-PP and cc-pwCVQZ-PP, with core potentials. The valence is correlated, with any shells just under it, and the rest is frozen. It isn't extrapolated to a complete basis.", "ωB97M-V in PySCF": "A repeat in a second code, PySCF, on the same structures, in def2-TZVPPD, which has core potentials beyond Kr and otherwise no relativity.", "thermal_terms": "An ideal gas at 1 bar, of rigid rotors with PBE0-D3(BJ)'s unscaled harmonic vibrations. The entropy of modes under about 100 cm⁻¹ is damped by Grimme's formula. Only one conformer counts, so entropies and free energies of floppy molecules are rough. All the methods share these terms, and the spin–orbit shift.", "charges_and_bond_orders": "Intrinsic charges and spin populations come from our DFT code's own form of intrinsic atomic orbitals, and bond orders are Wiberg–Mayer indices in similar orbitals.", "spin_orbit_coupling": "Its shift is that of self-consistent two-component PBE0, in a triple-zeta basis with spin–orbit core potentials on heavy atoms. A light degenerate radical has its first-order lowering instead, and a free F, Cl or Br atom has its hydride's shift plus that lowering (an atom's from our DFT code's built-in PBE atom)."}, "check_against_measurements": "This reaction counts as unchecked, as the check had too few cases like it. On 30 measured transition metals' bond enthalpies (nearly all to F, Cl or methyl, and none of them to Zr or Hf), ωB97M-V is off by a mean of 18 kJ/mol (4.8%), and passes the marks that were set beforehand.", "check_of_the_search": "Of 139 random reactions that were searched again, with 2.5 times the effort and other random starts, 0 of 263 species and 2 of 32 saddles came out over 4 kJ/mol lower. The largest fall in a barrier was 41 kJ/mol (13%). The reaction enthalpies moved by a mean of 0.1 kJ/mol (0.04%). That leaves out 1 whose repeat hadn't ended.", "products_less_reactants": {"enthalpy_at_298_K_kJ_per_mol": {"ωB97M-V": 458.9, "PBE0-D3(BJ)": 430.7, "r²SCAN-D4": 430.2, "ωB97M(2)": 451.2, "CCSD(T)": 463.9, "ωB97M-V in PySCF": 455.2}, "agreement": "The 6 values agree on its sign. They span 34 kJ/mol, or 7% of ωB97M-V's.", "its_parts_kJ_per_mol": {"ωB97M-V electronic energy": 471.2, "spin–orbit shift": 0.0, "PBE0-D3(BJ) zero-point energy": -12.2, "heating to 298 K": -0.1}, "PBE0-D3(BJ)_entropy_at_298_K_J_per_mol_K": 159, "ωB97M-V_Gibbs_energy_at_1_bar_kJ_per_mol": {"298 K": 412, "500 K": 376, "700 K": 341}, "D3(BJ)_dispersion's_part_of_PBE0's_value_kJ_per_mol": 1.3}, "the_broken_bond_in_PBE0-D3(BJ)": {"ligand": "OEt", "distances_Å": {"Y–O": 2.026}, "bond_order": 0.88, "relaxed_force_constant_N_per_m": 291, "ligand's_intrinsic_charge_e": -0.48, "ligand's_Bader_charge_e": -0.75, "electronic_energy_to_part_the_unrelaxed_fragments_kJ_per_mol": 454, "their_relaxation_afterwards_kJ_per_mol": {"the rest": -6, "the ligand": -6}}, "ceilings_on_the_rate": {"method": "A rough ceiling, as no path was searched: the equilibrium constant, times the rate at which the two products would rejoin if every collision of hard spheres 5 Å across did so, and at most kT/h. A barrier to rejoining, a change of spin or the need to line up makes the real rate lower, perhaps by powers of ten. It's the forward rate alone, in the high-pressure limit, so a small molecule at a reactor's pressure can be far slower, and a surface far faster. The rates aren't checked against measurements, and an error of 10 kJ/mol changes one 8-fold at 300 °C. The methods share their entropies, whose error can be tenfold too, and isn't in the spread.", "200 °C": {"log10_of_the_rate_per_s": {"ωB97M-V": -32.3, "PBE0-D3(BJ)": -29.2, "r²SCAN-D4": -29.1, "ωB97M(2)": -31.4, "CCSD(T)": -32.8}, "spread_across_methods_in_powers_of_ten": 3.7, "in_ωB97M-V": {"set_by": "the products' parting", "ΔH_kJ_per_mol": 458, "log10_of_the_prefactor_of_exp(−ΔH/RT)_per_s": 18.2}}, "300 °C": {"log10_of_the_rate_per_s": {"ωB97M-V": -23.4, "PBE0-D3(BJ)": -20.8, "r²SCAN-D4": -20.7, "ωB97M(2)": -22.7, "CCSD(T)": -23.8}, "spread_across_methods_in_powers_of_ten": 3.1, "in_ωB97M-V": {"set_by": "the products' parting", "ΔH_kJ_per_mol": 457, "log10_of_the_prefactor_of_exp(−ΔH/RT)_per_s": 18.3}}, "400 °C": {"log10_of_the_rate_per_s": {"ωB97M-V": -17.1, "PBE0-D3(BJ)": -14.9, "r²SCAN-D4": -14.9, "ωB97M(2)": -16.5, "CCSD(T)": -17.5}, "spread_across_methods_in_powers_of_ten": 2.6, "in_ωB97M-V": {"set_by": "the products' parting", "ΔH_kJ_per_mol": 455, "log10_of_the_prefactor_of_exp(−ΔH/RT)_per_s": 18.2}}}, "species": [{"species": "Y(OEt)3", "name": "triethoxoyttrium", "formula": "C6H15O3Y", "spin": "singlet", "starts_relaxed": {"by the learned potential": 48, "by DFT, until clearly higher": 3}, "in_PBE0-D3(BJ)": {"bonds_to_the_centre": [{"ligand": "OEt", "count": 3, "distances_Å": {"Y–O": 2.026}, "bond_order": 0.88, "relaxed_force_constant_N_per_m": 291, "ligand's_intrinsic_charge_e": -0.48}], "angles_degrees": {"O–Y–O": [120]}, "centre's_charge_e": {"intrinsic": 1.43, "Bader": 2.24}, "dipole_moment_D": 0.07, "highest_filled_level_eV": -7.09, "orbital_gap_eV": 5.71, "zero_point_energy_kJ_per_mol": 547.0, "entropy_at_298_K_J_per_mol_K": 557, "strongest_harmonic_infrared_bands_[cm⁻¹,km/mol]": [[515, 163], [1195, 1368], [2978, 342], [3002, 130], [3118, 236]], "atoms_Å": "Y 0.000 0.000 0.000; C 3.583 0.639 -2.094; C 2.152 0.981 -2.460; O 1.260 0.592 -1.473; H 3.869 1.137 -1.165; H 4.274 0.955 -2.880; H 3.695 -0.438 -1.954; H 1.896 0.495 -3.413; H 2.073 2.064 -2.631; C -1.543 1.493 3.584; C -0.163 1.654 2.978; O -0.053 1.001 1.759; H -2.304 1.910 2.921; H -1.771 0.436 3.741; H -1.610 2.006 4.547; H 0.057 2.724 2.851; H 0.589 1.265 3.679; C -2.753 -2.993 0.937; C -2.058 -2.693 -0.376; O -1.203 -1.605 -0.276; H -2.021 -3.218 1.715; H -3.423 -3.850 0.838; H -3.342 -2.133 1.264; H -2.813 -2.502 -1.152; H -1.498 -3.580 -0.703"}}, {"species": "Y(OEt)2", "name": "diethoxoyttrium", "formula": "C4H10O2Y", "spin": "doublet", "⟨S²⟩_in_ωB97M-V": 0.75, "starts_relaxed": {"by the learned potential": 36, "by DFT, until clearly higher": 3}, "in_PBE0-D3(BJ)": {"bonds_to_the_centre": [{"ligand": "OEt", "count": 2, "distances_Å": {"Y–O": 1.984}, "bond_order": 1.02, "relaxed_force_constant_N_per_m": 319, "ligand's_intrinsic_charge_e": -0.41}], "angles_degrees": {"O–Y–O": [118]}, "centre's_charge_e": {"intrinsic": 0.81, "Bader": 1.46}, "centre's_intrinsic_spin_population": 1.0, "dipole_moment_D": 0.34, "highest_filled_level_eV": -3.99, "orbital_gap_eV": 2.37, "zero_point_energy_kJ_per_mol": 365.7, "entropy_at_298_K_J_per_mol_K": 436, "strongest_harmonic_infrared_bands_[cm⁻¹,km/mol]": [[1181, 422], [1214, 333], [1407, 76], [2999, 193], [3122, 136]], "atoms_Å": "Y 0.000 0.000 0.000; C -2.571 -0.114 3.065; C -2.804 0.589 1.744; O -1.730 0.427 0.872; H -1.678 0.278 3.557; H -3.423 0.027 3.735; H -2.431 -1.185 2.909; H -3.716 0.201 1.273; H -2.971 1.660 1.919; C 1.491 -1.299 3.481; C 2.164 -1.425 2.130; O 1.402 -0.856 1.113; H 1.336 -0.248 3.735; H 2.102 -1.755 4.264; H 0.517 -1.794 3.473; H 3.149 -0.942 2.161; H 2.340 -2.485 1.903"}}, {"species": "OEt", "name": "ethoxyl radical", "formula": "C2H5O", "smiles": "CC[O]", "spin": "doublet", "⟨S²⟩_in_ωB97M-V": 0.754}], "run_times": ["search over shapes, conformers and spins, with the learned potential OrbMol-v2, 3 runs (8 to 25 atoms): 22 to 136 s each on 4 vCPUs (AMD EPYC).", "PBE0-D3(BJ) relaxations and vibrations, in our DFT code (25 atoms): 295 s on 16 vCPUs (AMD EPYC).", "single points in four functionals, with PBE0's charges and bond orders, in our DFT code (25 atoms): 121 s on 16 vCPUs (AMD EPYC).", "PBE0-D3(BJ) relaxations and vibrations, in our DFT code (17 atoms): 424 s on 8 vCPUs (AMD EPYC).", "single points in four functionals, with PBE0's charges and bond orders, in our DFT code (17 atoms): 325 s on 8 vCPUs (AMD EPYC).", "PBE0-D3(BJ) relaxations and vibrations, in our DFT code (8 atoms): 45 s on 4 vCPUs (AMD EPYC).", "single points in four functionals, with PBE0's charges and bond orders, in our DFT code (8 atoms): 31 s on 4 vCPUs (AMD EPYC).", "PBE0 single points without and with spin–orbit coupling, in our DFT code (25 atoms): 25 s on 8 vCPUs (AMD EPYC).", "CCSD(T) in a triple-zeta basis, and MP2 in a quadruple-zeta one, in our DFT code (25 atoms): 31 s on one H200.", "PBE0 single points without and with spin–orbit coupling, in our DFT code, 2 runs (8 to 17 atoms): 19 to 149 s each on 4 vCPUs (AMD EPYC).", "CCSD(T) in a triple-zeta basis, and MP2 in a quadruple-zeta one, in our DFT code, in which at least one calculation stopped for want of memory (17 atoms): 238 s on 16 vCPUs (Intel Xeon).", "CCSD(T) in a triple-zeta basis, and MP2 in a quadruple-zeta one, in our DFT code (17 atoms): 976 s on 32 vCPUs (AMD EPYC).", "CCSD(T) in a triple-zeta basis, and MP2 in a quadruple-zeta one, in our DFT code (8 atoms): 27 s on 8 vCPUs (AMD EPYC).", "PBE0-D3(BJ) single points of the two unrelaxed fragments, in our DFT code (17 atoms): 22 s on 8 vCPUs (AMD EPYC)."]}